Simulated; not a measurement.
{"formula": "KAgZrSeS2", "space_group": "P2_1/m", "property": "band gap", "method": {"name": "HSE06, without phonons or spin–orbit coupling, but for the values that name the coupling", "program": "dft", "known_error": "In our tests on nine compounds of Cu with an early transition metal, HSE06 was usually too wide, by 0.3 eV on average, and in two such oxides of Ag it was within 0.25."}, "notes": ["Coordinates of k are in the reciprocal axes of the conventional cell."], "values": {"band_gap_eV": 1.09, "gap_type": "indirect", "valence_top_at": "Γ", "conduction_bottom_at": "zone-boundary point k = (0, 0, 0.5)", "least_direct_gap_eV": 1.17, "least_direct_gap_at": "Γ", "band_gap_with_spin_orbit_eV": 1.09}, "structure": {"cell": {"a": 8.313, "b": 3.88, "c": 9.579, "beta": 108.85}, "sites": [["K", "2e", 0.2264, 0.25, 0.2522], ["Ag", "2e", 0.0742, 0.25, 0.6056], ["Zr", "2e", 0.6814, 0.25, 0.1544], ["Se", "2e", 0.7272, 0.25, 0.4424], ["S", "2e", 0.1224, 0.25, 0.8756], ["S", "2e", 0.5398, 0.25, 0.8666]], "relaxed_in": "r²SCAN", "starting_structure": "a calculated one from the Open Quantum Materials Database"}, "ground_state": {"method": "r²SCAN", "program": "dft", "energy_above_hull_meV_per_atom": 0, "band_gap_eV": 0.61, "magnetic_order": "none"}, "notes_on_the_results": {"notes": ["Spin–orbit coupling doesn't change the gap in r²SCAN on this structure, and so is taken not to change HSE06's."]}, "run_times": {"this_property": ["HSE06 single point with band energies (12 atoms, 48 k-points, bands at 2 k-points): 30 s on 16 vCPUs (AMD EPYC).", "HSE06 single point (12 atoms, 48 k-points): 24 s on 16 vCPUs (AMD EPYC).", "r²SCAN+SOC single point with band energies (12 atoms, 48 k-points, with a search for the band edges over many further k-points): 14 s on 16 vCPUs (AMD EPYC).", "Together these used 18 vCPU-minutes.", "Of these, the runs added for a study of the band edges with spin–orbit coupling (methods run: r²SCAN+SOC) used 3.7 vCPU-minutes.", "A calculation may also rest on runs that weren't added for it."]}}